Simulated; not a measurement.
{"formula": "Ba2CoN2", "space_group": "C2/m", "property": "electric field gradients and quadrupole couplings", "method": {"name": "r²SCAN", "program": "dft", "known_error": "In our tests on 74 crystals, none a known magnet or with a U, 83 quadrupole couplings lay typically 10% from the measured ones, but small ones can be far off, and in four salts with nearly degenerate d orbitals Fe's Mössbauer splittings were mostly 1.6 to 3 times too large."}, "notes": ["The gradients are for atoms at rest. Vzz is the tensor's principal value of largest size. A coupling is the size of eQVzz/h, for the isotope's tabulated quadrupole moment Q (Stone, IAEA, INDC(NDS)-0833, 2021). A site's number counts its element's sites in the structure's order.", "The gradients are those of the magnetic state, whose order, uneven filling of the orbitals or slight distortion can give a site a gradient or an asymmetry that the structure's symmetry forbids. Where it makes a site's atoms differ, the largest is given. An NQR line leaves out the hyperfine field of that order, which would split it.", "The remaining notes are on the crystal's structure and ground state.", "r²SCAN can choose the wrong magnetic order, or give one to a crystal that really has none."], "caution": "Some of these results are doubtful; see the notes after them.", "values": {"sites": {"Ba1": {"Vzz_1e21_V_per_m2": -10.8, "asymmetry": 0.39, "isotope": "137Ba", "quadrupole_coupling_size_MHz": 61.5, "highest_NQR_line_MHz": 31.5}, "Ba2": {"Vzz_1e21_V_per_m2": -18.5, "asymmetry": 0.96, "isotope": "137Ba", "quadrupole_coupling_size_MHz": 106, "highest_NQR_line_MHz": 60.5}, "Co": {"Vzz_1e21_V_per_m2": -3.41, "asymmetry": 0.49, "Vzz_axis": "along a (towards a neighbouring N)", "isotope": "59Co", "quadrupole_coupling_size_MHz": 34.7, "highest_NQR_line_MHz": 7.24}, "N1": {"Vzz_1e21_V_per_m2": 1.02, "asymmetry": 0.74, "isotope": "14N", "quadrupole_coupling_size_MHz": 0.506, "highest_NQR_line_MHz": 0.473}, "N2": {"Vzz_1e21_V_per_m2": 3.14, "asymmetry": 0.09, "isotope": "14N", "quadrupole_coupling_size_MHz": 1.55, "highest_NQR_line_MHz": 1.2}}}, "structure": {"cell": {"a": 11.787, "b": 5.692, "c": 7.65, "beta": 127.31}, "sites": [["Ba", "4i", 0.0659, 0, 0.3018], ["Ba", "4i", 0.3142, 0, 0.908], ["Co", "4i", 0.3743, 0, 0.3737], ["N", "4i", 0.194, 0, 0.1138], ["N", "4i", 0.4779, 0, 0.6701]], "relaxed_in": "r²SCAN", "starting_structure": "a calculated one from the Alexandria database"}, "ground_state": {"method": "r²SCAN", "program": "dft", "energy_above_hull_meV_per_atom": 45, "magnetic_order": "antiferromagnetic"}, "notes_on_the_results": {"notes": ["By Löwdin's projections, Co's d orbitals hold 7.52 electrons, and dxy + dx²−y² − (dxz + dyz)/2 − dz² is −0.06, with z along the axis of Vzz. These counts move charge from anions to cations, so they compare only between sites with like neighbours, and to about 0.03 electron. A positive imbalance makes Vzz more positive, but uneven p orbitals, which aren't counted, often outweigh it.", "Where the asymmetry is near 1, Vzz's sign and axis say little.", "The remaining notes are on the crystal's structure and ground state.", "Another structure of this formula, one from the Materials Project in space group I4/mmm, lies 20 meV per atom below the crystal.", "Calculated moments can open a gap as narrow as this crystal's in one that is really a metal, as r²SCAN's do in TaSe₂, though a real gap may also be wider."]}, "run_times": {"this_property": ["r²SCAN single point with electric field gradients (10 atoms, 200 k-points, spin-polarised): 37 s on 16 vCPUs (AMD EPYC).", "r²SCAN single point (10 atoms, 200 k-points, spin-polarised): 43 s on 16 vCPUs (AMD EPYC).", "Together these used 21 vCPU-minutes."]}}